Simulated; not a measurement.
{"formula": "AgGaSiS4", "space_group": "I-4", "property": "lattice thermal conductivity", "of": {"temperature_K": 300}, "method": {"name": "the phonons' Boltzmann equation with three-phonon, four-phonon and isotope scattering, and wave-like tunnelling between branches, on forces from r²SCAN", "program": "The DFT code, phono3py 4.13 and FourPhonon 1.3, with our own scripts for the force constants", "known_error": "In our test of r²SCAN near 300 K on 44 crystals that are bonded in three dimensions, it lay typically 13% above single crystals' measured values and 50% above polycrystals', and one in ten was off by a factor of 2."}, "notes": ["The crystal is taken as perfectly ordered, and any mixing of its elements on one kind of site, as in a solid solution, would usually lower the conductivity, and greatly if their masses differ widely.", "The conductivity is a mean over directions, for the perfect lattice as it is at 0 K, whether or not that survives to this temperature.", "The force constants were fitted to the forces in 206 randomly displaced supercells, with Born charges found by perturbation theory with r²SCAN.", "The strongest bonds set the cubic forces' share, which says little of a loosely held atom.", "The carriers' medians are weighted by the heat that each mode carries, and that of the free path needn't be the product of the other two. These medians follow whichever modes still carry the heat, so more scattering can raise them.", "Branches are counted from the lowest at each wavevector.", "The phonons' mesh has 1,694 wavevectors, and a listed mode's share of the heat is that of all its equivalent wavevectors together. The modes nearest Γ also stand for the longer waves that the mesh misses, so their shares, and those of the lowest frequencies, depend on the mesh. The four-phonon rates are sampled at random, so the lifetime and share of a mode that is scattered mostly that way can be far off.", "Tunnelling between branches is in the conductivity, and is left out of the shares of the heat and of the medians.", "Wavevectors q are in the reciprocal axes of the conventional cell.", "The remaining notes are on the crystal's structure and ground state.", "r²SCAN puts Cu's and Ag's filled d levels too high, so such a compound's gap is typically 0.6 to 1.1 eV too narrow, and can close."], "structure": {"cell": {"a": 5.735, "c": 9.425}, "sites": [["Ag", "2a", 0, 0, 0], ["Ga", "2b", 0, 0, 0.5], ["Si", "2c", 0, 0.5, 0.25], ["S", "8g", 0.2093, 0.253, 0.3617]], "relaxed_in": "r²SCAN", "starting_structure": "a calculated one from the Alexandria database"}, "values": {"conductivity_W_per_m_K": 2.8, "isotopically_pure_conductivity_W_per_m_K": 2.8, "conductivity_in_100_nm_grains_W_per_m_K": 1.6, "conductivity_by_axis_within_one_100_nm_grain_W_per_m_K": {"a": 1.5, "b": 1.5, "c": 1.7}, "frequency_below_which_heat_is_carried_in_100_nm_grains_cm-1": {"50%": 44, "90%": 113}, "percent_of_heat_by_the_lowest_three_branches_in_100_nm_grains": 62, "lattice_thermal_diffusivity_mm2_per_s": 1.7, "isochoric_heat_capacity_MJ_per_m3_K": 1.62, "heat_carriers": {"median_free_path_nm": 77, "median_speed_km_per_s": 2.2, "median_lifetime_ps": 32, "percent_of_heat_capacity_that_carries_half_the_heat": 0.36}, "frequency_below_which_heat_is_carried_cm-1": {"50%": 28, "90%": 99}, "percent_of_heat_by_frequency_cm-1": {"0 to 20": 25, "20 to 40": 41, "40 to 60": 12, "60 to 80": 2, "80 to 100": 10, "100 to 120": 5, "over 120": 5}, "percent_of_heat_by_branch": {"1": 37, "2": 21, "3": 20, "4": 5, "5": 5, "6": 8, "7 to 21": 5}, "modes_that_carry_the_most_heat": [{"branch": 1, "at": "q = (1/11, 0, 0)", "equivalent_wavevectors": 4, "frequency_cm-1": 11, "speed_km_per_s": 2.3, "lifetime_ps": 280, "percent_of_heat": 6.4}, {"branch": 3, "at": "q = (1/11, 0, 0)", "equivalent_wavevectors": 4, "frequency_cm-1": 22, "speed_km_per_s": 4.1, "lifetime_ps": 74, "percent_of_heat": 5.6}, {"branch": 3, "at": "q = (0, 0, 1/7)", "equivalent_wavevectors": 2, "frequency_cm-1": 21, "speed_km_per_s": 4.1, "lifetime_ps": 140, "percent_of_heat": 5.0}, {"branch": 1, "at": "q = (1/11, 0, 1/7)", "equivalent_wavevectors": 8, "frequency_cm-1": 13, "speed_km_per_s": 1.8, "lifetime_ps": 190, "percent_of_heat": 4.5}, {"branch": 1, "at": "q = (1/11, 1/11, 1/7)", "equivalent_wavevectors": 8, "frequency_cm-1": 17, "speed_km_per_s": 2.0, "lifetime_ps": 140, "percent_of_heat": 3.9}, {"branch": 2, "at": "q = (1/11, 0, 0)", "equivalent_wavevectors": 4, "frequency_cm-1": 14, "speed_km_per_s": 2.6, "lifetime_ps": 110, "percent_of_heat": 3.3}, {"branch": 2, "at": "q = (1/11, 0, 1/7)", "equivalent_wavevectors": 8, "frequency_cm-1": 20, "speed_km_per_s": 2.5, "lifetime_ps": 64, "percent_of_heat": 3.0}, {"branch": 3, "at": "q = (1/11, 0, 1/7)", "equivalent_wavevectors": 8, "frequency_cm-1": 33, "speed_km_per_s": 3.9, "lifetime_ps": 21, "percent_of_heat": 2.4}], "heat_capacity_weighted_anharmonic_linewidth_percent_of_frequency": 2.4, "cubic_forces_at_classical_thermal_displacements_percent_of_harmonic": 18, "four_phonon_percent_of_heat_carrying_phonons_scattering": 17, "tunnelling_percent_of_conductivity": 4}, "ground_state": {"method": "r²SCAN", "program": "dft", "energy_above_hull_meV_per_atom": 0, "magnetic_order": "none"}, "notes_on_the_results": {"notes": ["The conductivity is the same in every direction, to within 0.1%.", "The conductivity would be 20% higher without four-phonon scattering, and unchanged in the relaxation-time approximation.", "Our own correction for the longest sound waves, which phono3py's mesh samples poorly, gives 16% of the conductivity.", "The grains' walls are taken to scatter every phonon. The conductivity in grains includes 0.10 W/(m K) of tunnelling, which was calculated again with the walls' scattering added to the modes' widths. The values by axis within one grain include tunnelling.", "Tunnelling isn't calculated again for the mean values without four-phonon scattering and with one isotope of each element, but is held at 0.10 W/(m K).", "By the fitted force constants, the lowest optical mode at Γ is 64 cm⁻¹, moving the atoms mostly perpendicular to c, with 49% of its kinetic energy on Ag and 38% on S; and the lowest mode of the waves that double the cell, at q = (1/2, 0, 1/2), is 42 cm⁻¹, with 59% of its kinetic energy on Ag, 24% on S and 12% on Ga. A mode can be low because its atoms are heavy, so these shares needn't show which atom is held most loosely.", "A separate calculation of its harmonic spectrum, by frozen waves, found no imaginary mode at its own wavevectors."]}, "run_times": {"this_property": ["Drawing of randomly displaced supercells: 2 s on 4 vCPUs (AMD EPYC).", "r²SCAN single point, 180 runs: from 10 s (21 atoms, 12 k-points) to 30 s (35 atoms, 9 k-points) on 4 vCPUs (AMD EPYC), summing to 53 min.", "r²SCAN single point, 30 runs: from 8 s to 14 s (both of those: 35 atoms, 12 k-points) on 16 vCPUs (AMD EPYC), summing to 5.1 min.", "r²SCAN DFPT permittivity and Born charges with their ground state (7 atoms, 4×4×4 k-mesh, further k-points of its own for the field's response): 19 s on 4 vCPUs (AMD EPYC).", "phono3py and FourPhonon, phonon Boltzmann transport with three-phonon scattering and randomly sampled four-phonon processes, after a fit of force constants to given forces (7 atoms, 1,694 three-phonon q-points): 4.8 min on 16 vCPUs (AMD EPYC).", "Together these used 6.2 vCPU-hours."]}}